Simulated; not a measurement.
{"formula": "La2Rh2Al3", "space_group": "C2/m", "property": "Bader charges", "method": {"name": "r²SCAN, with Bader's analysis of the density", "program": "our DFT code", "known_error": "In our tests on over 100 crystals, our DFT code's and VASP's mean charges of an element differed by 0.01 e in the median, and by about 0.3 e at most, in perchlorates, where our DFT code's match a calculation with all the electrons."}, "notes": ["A Bader charge is not an oxidation state: in a salt it's usually smaller, and in an alloy it also counts how the atoms share the space.", "Our own script averages the atoms' charges, and gives any maximum of the density on a bond between two like atoms of a non-metal or metalloid to those atoms.", "Electrons between the atoms, as in an electride, count as an atom's unless the density has a maximum there."], "structure": {"cell": {"a": 10.689, "b": 4.193, "c": 7.395, "beta": 118}, "sites": [["La", "4i", 0.3607, 0, 0.2331], ["Rh", "4i", 0.3748, 0, 0.7861], ["Al", "2a", 0, 0, 0], ["Al", "4i", 0.1518, 0, 0.4348]], "relaxed_in": "r²SCAN", "starting_structure": "a calculated one from the Alexandria database"}, "values": {"mean_charges_e": {"La": 1.29, "Rh": -2.78, "Al": 1.0}, "mean_basin_volumes_Å3": {"La": 23.5, "Rh": 29.7, "Al": 13.3}}, "ground_state": {"method": "r²SCAN", "program": "our DFT code", "energy_above_hull_meV_per_atom": 25, "magnetic_order": "none"}, "run_times": {"this_property": ["Our DFT code, r²SCAN single point with Bader charges (7 atoms, 672 k-points): 10 s on 16 vCPUs (AMD EPYC)."]}}